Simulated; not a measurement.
{"formula": "ZrFePt6", "space_group": "P4/mmm", "property": "Bader charges", "method": {"name": "r²SCAN, with Bader's analysis of the density", "program": "our DFT code", "known_error": "In our tests on over 100 crystals, our DFT code's and VASP's mean charges of an element differed by 0.01 e in the median, and by about 0.3 e at most, in perchlorates, where our DFT code's match a calculation with all the electrons."}, "notes": ["Sites are numbered by element in the order of the structure's list, and are given only where an element's atoms differ by 0.05 e or more.", "A Bader charge is not an oxidation state: in a salt it's usually smaller, and in an alloy it also counts how the atoms share the space.", "Our own script averages the atoms' charges, and gives any maximum of the density on a bond between two like atoms of a non-metal or metalloid to those atoms.", "Electrons between the atoms, as in an electride, count as an atom's unless the density has a maximum there.", "The values leave out spin–orbit coupling.", "The remaining notes are on the crystal's structure and ground state.", "r²SCAN puts the magnetic metals Cr, Fe and Co too low in energy beside many of their compounds, so one that has been made can seem unstable, most of all where that element is among its competing phases.", "r²SCAN can give a metal moments that are too large, or that the real one lacks, and can choose the wrong order."], "structure": {"cell": {"a": 3.962, "c": 7.887}, "sites": [["Zr", "1a", 0, 0, 0], ["Fe", "1b", 0, 0, 0.5], ["Pt", "1c", 0.5, 0.5, 0], ["Pt", "1d", 0.5, 0.5, 0.5], ["Pt", "4i", 0, 0.5, 0.2568]], "relaxed_in": "r²SCAN", "starting_structure": "a calculated one from the Alexandria database"}, "values": {"mean_charges_e": {"Zr": 1.95, "Fe": 1.05, "Pt": -0.5}, "charges_of_unlike_sites_e": {"Pt1": -0.64, "Pt2": -0.36, "Pt3": -0.5}, "mean_basin_volumes_Å3": {"Zr": 11.2, "Fe": 9.8, "Pt": 17.1}}, "ground_state": {"method": "r²SCAN", "program": "our DFT code", "energy_above_hull_meV_per_atom": 2, "magnetic_order": "antiferromagnetic"}, "run_times": {"this_property": ["Our DFT code, r²SCAN single point with Bader charges (16 atoms, 400 k-points, spin-polarised): 43 s on 16 vCPUs (AMD EPYC)."]}}